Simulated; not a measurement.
{"formula": "CaIn6Ga", "space_group": "P4/mmm", "property": "plasma frequency and Fermi velocity", "method": {"name": "r²SCAN", "program": "The DFT code and BoltzTraP2 26.3.1", "known_error": "In our tests on 28 metals, its plasma frequencies missed the measured ones by 13% in the median and were mostly too high, most of all in the magnets Fe and FeSn, at 1.7 and 2.6 times the measured."}, "notes": ["BoltzTraP2 interpolated the bands from 1650 irreducible k-points. The sums over the Fermi surface are at 300 K, without spin–orbit coupling. The plasma frequency is Drude's, unscreened. All electrons are taken to have one mean free path λ, which isn't calculated. Correlations that make electrons heavier are left out."], "structure": {"cell": {"a": 6.864, "c": 4.294}, "sites": [["Ca", "1a", 0, 0, 0], ["In", "2f", 0, 0.5, 0], ["In", "4k", 0.2659, 0.2659, 0.5], ["Ga", "1c", 0.5, 0.5, 0]], "relaxed_in": "r²SCAN", "starting_structure": "a calculated one from the Alexandria database"}, "values": {"plasma_frequency_eV": 6.84, "rms_fermi_velocity_1e5_m_per_s": 10.4, "resistivity_times_mean_free_path_1e-16_ohm_m2": 11.4, "lowest_plasma_frequency_eV": 6.49, "highest_plasma_frequency_eV": 7.5, "resistivity_times_mean_free_path_along_best_axis_1e-16_ohm_m2": 9.76, "resistivity_times_mean_free_path_along_worst_axis_1e-16_ohm_m2": 12.4}, "ground_state": {"method": "r²SCAN", "program": "dft", "energy_above_hull_meV_per_atom": 80, "magnetic_order": "none"}, "notes_on_the_results": {"notes": ["The plasma frequency is 6.49 eV in the ab plane and 7.50 along c, with a root mean square of 6.84. On their own k-mesh, these sums have 0.42 states per eV and atom at the Fermi level.", "The resistivity times λ is 12.4 × 10⁻¹⁶ Ω m² in the ab plane and 9.76 along c, with a harmonic mean of 11.4."]}, "run_times": {"this_property": ["r²SCAN single point with band energies, 2 runs (8 atoms, 216 k-points): 16 s (bands at 48 k-points) and 28 s (bands at 110 k-points) on 4 vCPUs (AMD EPYC).", "r²SCAN single point with band energies, 7 runs (8 atoms, 216 k-points): from 10 s (bands at 270 k-points) to 31 s (bands at 1,650 k-points) on 16 vCPUs (AMD EPYC), summing to 1.9 min.", "BoltzTraP2, band interpolation and Boltzmann transport, 5 runs (8 atoms): from 10 s (6 bands, 48 irreducible k-points) to 31 s (7 bands, 1,650 irreducible k-points) on 4 vCPUs (AMD EPYC), summing to 82 s.", "Together these used 38 vCPU-minutes."]}}